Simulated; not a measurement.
{"formula": "BaCoNiP2", "space_group": "I-4m2", "property": "magnetic ordering temperature, exchange couplings and magnons", "method": {"name": "r²SCAN linear response, with a classical Monte Carlo", "program": "The DFT code and UppASD 6.0.2"}, "notes": ["The spins are turned slightly, with all the electrons free to relax, and the energy is mapped on E = −Σ J e·e over pairs of unit vectors, so a positive J favours parallel spins.", "The model leaves out anisotropy, which can hold a collinear order against a small gain.", "The Curie–Weiss temperature is much rougher than an ordering temperature, and can have the wrong sign where couplings compete.", "A coupling's neighbours are the number of such pairs that an atom of its first site has, on average.", "The remaining notes are on the crystal's structure and ground state.", "r²SCAN puts the magnetic metals Cr, Fe and Co too low in energy beside many of their compounds, so one that has been made can seem unstable, most of all where that element is among its competing phases.", "r²SCAN can give a metal moments that are too large, or that the real one lacks, and can choose the wrong order."], "caution": "Some of these results are doubtful; see the notes after them.", "values": {"neel_temperature_K": null, "mean_field_temperature_K": null, "curie_weiss_temperature_K": 185, "model_keeps_the_order": false, "magnon_bandwidth_meV": null, "mean_spins_with_what_they_induce_μB": {"Co": 1.81}, "chief_couplings": [{"pair": "Co–Co", "distance_Å": 3.83, "neighbours": 4, "spins": "opposed", "J_meV": 6.2}, {"pair": "Co–Co", "distance_Å": 5.42, "neighbours": 4, "spins": "parallel", "J_meV": 13.9}, {"pair": "Co–Co", "distance_Å": 8.56, "neighbours": 8, "spins": "opposed", "J_meV": -3.8}, {"pair": "Co–Co", "distance_Å": 8.65, "neighbours": 8, "spins": "opposed", "J_meV": -0.27}, {"pair": "Co–Co", "distance_Å": 8.65, "neighbours": 8, "spins": "parallel", "J_meV": -0.14}, {"pair": "Co–Co", "distance_Å": 10.83, "neighbours": 4, "spins": "parallel", "J_meV": -3.3}, {"pair": "Co–Co", "distance_Å": 11.49, "neighbours": 4, "spins": "opposed", "J_meV": 1.5}, {"pair": "Co–Co", "distance_Å": 12.11, "neighbours": 8, "spins": "parallel", "J_meV": 1.4}]}, "structure": {"cell": {"a": 3.83, "c": 12.362}, "sites": [["Ba", "2a", 0, 0, 0], ["Co", "2c", 0, 0.5, 0.25], ["Ni", "2d", 0, 0.5, 0.75], ["P", "4e", 0, 0, 0.3426]], "relaxed_in": "r²SCAN", "starting_structure": "a calculated one from the Alexandria database"}, "ground_state": {"method": "r²SCAN", "program": "dft", "energy_above_hull_meV_per_atom": 8, "magnetic_order": "antiferromagnetic", "kind_of_order_is_decided_in_this_method": false}, "notes_on_the_results": {"notes": ["In this calculation it is a metal.", "All of one atom's couplings add up to: Co +49.0 meV. In such a sum each counts as positive where it favours this order. The model fades them out between 12 and 24 Å, and each sum is of the faded ones, though the chief couplings are given whole. In the model, parallel spins lie 0.57 meV per spin above this order, with the structure held.", "Cooled in UppASD, the model ends in a spiral or canted state, 2.8 meV per spin below this order. That gain is 10.3% of the cooled state's energy. In that state the Co–Co pairs at 3.83 Å that are opposed in this order have a mean cosine of +1.00, and the Co–Co pairs at 8.56 Å that are opposed in this order have a mean cosine of +1.00.", "In a classical Monte Carlo (UppASD) the cooled state orders at 92 K, against 211 K in mean field. Since that state isn't the collinear order that was calculated, neither of its temperatures is given as a value. Couplings from small turns may not hold so far from the calculated order, so they suggest only that turning some spins would lower it. In two directions or three the order has next to no stiffness against a slow twist, since its couplings are weak there, or cancel. The Monte Carlo's figure then rests on what little holds the order together, and on the shape of the sample that was simulated, so it isn't given as a value. Whether and where the real crystal orders would also depend on quantum fluctuations and on the anisotropy, which is left out.", "The response is on a k-mesh of 576 points, with a smearing of 0.1 eV.", "A metal's distant couplings converge slowly. In our test on 142 metals of up to 16 atoms, by the force theorem, a k-mesh 1.5 times as fine, with the couplings faded out by 36 Å, changed the mean-field temperature by a median 1%. It changed those stiffnesses and magnon speeds that we would give as values by a median 3%, and one in ten by over 14%, and it reversed the order's stability against small turns in 9 of the metals.", "The remaining notes are on the crystal's structure and ground state.", "The magnetic order is undecided, since the lowest states are too close to rank with confidence."]}, "run_times": {"this_property": ["r²SCAN single point (10 atoms, 96 k-points, spin-polarised, light settings): 19 s on 4 vCPUs (AMD EPYC).", "r²SCAN single point with exchange couplings (10 atoms, 576 k-points, spin-polarised): 22 min on 16 vCPUs (Intel Xeon).", "UppASD, classical Heisenberg Monte Carlo temperature scan with the model's ground state (2 spins and 642 couplings per cell, supercells of some thousands of spins): 10 min on 2 vCPUs (Intel Xeon).", "Together these used 6.2 vCPU-hours."]}}